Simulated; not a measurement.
{"formula": "CrPSe4", "space_group": "P-1", "property": "band gap", "method": {"name": "HSE06, without phonons or spin–orbit coupling", "program": "dft", "known_error": "In our tests on 44 magnetic insulators of 3d metals, HSE06 missed the measured gap, mostly an edge of absorption, by 0.7 eV on average, and was usually too wide."}, "notes": ["Whether the gap is direct is judged in the zone of the magnetic cell, which is twice as large as the crystal's primitive cell and folds its bands.", "HSE06 can open a false gap in a magnetic chalcogenide, pnictide or intermetallic compound of V, Cr, Fe, Co or Ni that is really a metal, or make a real gap far too wide: in one of our tests three times the measured one.", "The remaining notes are on the crystal's structure and ground state.", "r²SCAN+rVV10 can choose the wrong magnetic order, or give one to a crystal that really has none."], "caution": "The crystal's structure or ground state is in some doubt; see the notes after the results.", "structure": {"cell": {"a": 6.192, "b": 6.89, "c": 7.175, "alpha": 86, "beta": 80.29, "gamma": 90.4}, "sites": [["Cr", "2i", 0.2252, 0.3818, 0.1207], ["P", "2i", 0.2956, 0.7202, 0.7795], ["Se", "2i", 0.0574, 0.7393, 0.5904], ["Se", "2i", 0.0705, 0.7279, 0.0613], ["Se", "2i", 0.4212, 0.0869, 0.2505], ["Se", "2i", 0.4576, 0.4286, 0.7814]], "relaxed_in": "r²SCAN+rVV10", "starting_structure": "a calculated one from the Alexandria database"}, "values": {"band_gap_eV": 1.58, "gap_type": "indirect", "least_direct_gap_eV": 1.69}, "ground_state": {"method": "r²SCAN+rVV10", "program": "dft", "energy_above_hull_meV_per_atom": 51, "band_gap_eV": 0.96, "magnetic_order": "antiferromagnetic", "kind_of_order_is_decided_in_this_method": false}, "notes_on_the_results": {"notes": ["The remaining notes are on the crystal's structure and ground state.", "The crystal lies 51 meV per atom above another structure of this formula, one built by analogy in space group C2/m.", "The magnetic order is undecided, since the lowest states are too close to rank with confidence.", "The gap depends on the order: in r²SCAN+rVV10 and on the same k-points, another state, with a net moment of 3.0 μB per formula unit, has a gap that is 0.13 eV narrower."]}, "run_times": {"this_property": ["HSE06 single point with band energies (24 atoms, 12 k-points, bands at 8 k-points, spin-polarised): 74 s on 32 vCPUs (AMD EPYC)."]}}